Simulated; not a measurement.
{"formula": "C2H5Cl3O", "space_group": "Pca2_1", "property": "band gap under pressure", "method": {"name": "r²SCAN+rVV10, from cells of slightly less and more volume with the shape and atoms relaxed, at 0 K", "program": "dft", "known_error": "In our tests of r²SCAN on nine mostly stiff crystals without moments, the gap's dE/d ln V was on average 1.0 eV from the measured one and its dE/dP 7 meV per GPa, though a soft crystal's error per GPa can be many times that."}, "notes": ["Its molecules, chains or layers are only weakly bound to one another, so the modulus, and any slope per GPa, is rough.", "The remaining notes are on the crystal's structure and ground state.", "In a crystal of molecules, the gap in r²SCAN+rVV10 was typically 35 to 45% narrower than by G₀W₀ in our tests."], "caution": "Some of these results are doubtful; see the notes after them.", "structure": {"cell": {"a": 19.078, "b": 7.241, "c": 4.337}, "sites": [["C", "4a", 0.1129, 0.1993, 0], ["C", "4a", 0.1755, 0.7265, 0.2726], ["H", "4a", 0.155, 0.7002, 0.0423], ["H", "4a", 0.1372, 0.1371, 0.2012], ["H", "4a", 0.1316, 0.7273, 0.4348], ["H", "4a", 0.2113, 0.6145, 0.335], ["H", "4a", 0.2378, 0.9124, 0.4614], ["O", "4a", 0.2105, 0.9005, 0.2675], ["Cl", "4a", 0.0508, 0.366, 0.1204], ["Cl", "4a", 0.0721, 0.0213, 0.7867], ["Cl", "4a", 0.1807, 0.3022, 0.7779]], "relaxed_in": "r²SCAN+rVV10", "starting_structure": "a measured one from the Crystallography Open Database"}, "values": {"gap_slope_with_pressure_meV_per_GPa": -27.7, "gap_slope_with_log_volume_eV": 0.24, "least_direct_gap_slope_with_log_volume_eV": 0.23, "hydrostatic_bulk_modulus_GPa": 8.6}, "ground_state": {"method": "r²SCAN+rVV10", "program": "dft", "energy_above_hull_meV_per_atom": 239, "band_gap_eV": 4.78, "magnetic_order": "none"}, "notes_on_the_results": {"notes": ["With 2% less and more volume (steps of 0.02 in ln V), and the shape and atoms relaxed, the pressure changes by +0.19 and −0.16 GPa, which is a bulk modulus of 8.6 GPa. Each 1% of volume changes a by 0.18%, b by 0.40% and c by 0.42%.", "The r²SCAN+rVV10 gap changes by −3 meV when squeezed and by +6 meV when stretched, so dE/d ln V is 0.24 eV and dE/dP is −27.7 meV per GPa. The two sides differ, so that slope is rough.", "The least direct gap changes by −3 meV when squeezed and by +6 meV when stretched, so its dE/d ln V is 0.23 eV and its dE/dP is −26.3 meV per GPa. The two sides differ, so that slope is rough.", "A slope of under 1 eV in the volume is within the method's error, so even its sign is unsure.", "The remaining notes are on the crystal's structure and ground state.", "Its volume ends 8% smaller and its cell's c ends 7% shorter than in the measured structure from which it began. The calculation leaves out thermal and zero-point expansion."]}, "run_times": {"this_property": ["r²SCAN+rVV10 relaxation in a fixed cell, 8 runs (44 atoms, 60 k-points): from 27 s (1 step) to 2.5 min (8 steps) on 16 vCPUs, summing to 7.5 min.", "r²SCAN+rVV10 single point with band energies, 3 runs (44 atoms, 16 k-points, bands at 39 k-points): 20 to 27 s each on 16 vCPUs (Intel Xeon), summing to 71 s.", "Together these used 2.3 vCPU-hours."]}}